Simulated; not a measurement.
{"formula": "CsNbN2", "space_group": "Fd-3m", "property": "Seebeck coefficient against doping and temperature", "of": {"carriers": "holes"}, "method": {"name": "Boltzmann equation at a constant relaxation time, on HSE06's bands with spin–orbit coupling, as our own script fitted them to its levels and r²SCAN's", "program": "The DFT code and BoltzTraP2 26.3.1", "known_error": "In our only tests with gaps over 1 eV in r²SCAN, on three oxides and TiCoSb, whose gaps reach 2.2 eV, it fell short of all 14 measured coefficients, typically by a third."}, "notes": ["BoltzTraP2 interpolated the bands from 85 k-points that symmetry leaves distinct, and misses further points near the edges by about 1 meV.", "Each mass is that of one parabolic band with as many holes and the same conductivity or Seebeck coefficient.", "While one sign of carrier conducts, the coefficient depends on how the relaxation time changes with energy, and not on its length. The second set of values has scattering in proportion to the density of states, which in doped crystals missed measurements by more, nearly always falling short, and sometimes had the wrong sign.", "The highest power factor is sought among the dopings of 10¹⁷ to 10²¹ per cm³ that give the coefficient the carriers' own sign, and leave the Fermi level within 0.5 eV of the gap.", "Doping only moves the Fermi level in the static crystal's bands, which is crude at 10²¹ per cm³. Phonon drag and polarons are left out, and whether the crystal can be so doped or so heated isn't calculated.", "The remaining notes are on the crystal's structure and ground state.", "A real form can lie above another if it is made at high pressure or temperature. DFT can also misrank two forms, as r²SCAN puts rutile above anatase, and hcp Co above bcc.", "The gap in r²SCAN is typically 20 to 30% too narrow, by our tests."], "values": {"net_doping_per_cm3": [1e+18, 1e+19, 1e+20, 1e+21], "seebeck_coefficient_microvolt_per_K": {"300 K": [644, 446, 248, 65], "600 K": [702, 503, 305, 110], "900 K": [735, 537, 338, 142]}, "seebeck_coefficient_with_scattering_by_density_of_states_microvolt_per_K": {"300 K": [627, 429, 234, 54], "600 K": [686, 487, 289, 92], "900 K": [715, 517, 318, 119]}, "conductivity_over_relaxation_time_1e18_per_ohm_m_s": {"300 K": [0.053, 0.52, 5.2, 44], "600 K": [0.045, 0.45, 4.5, 39], "900 K": [0.039, 0.39, 3.8, 34]}, "fermi_level_below_the_valence_band_top_eV": {"300 K": [-0.14, -0.08, -0.01, 0.1], "600 K": [-0.32, -0.2, -0.08, 0.08], "900 K": [-0.52, -0.34, -0.16, 0.06]}, "conductivity_mass_in_electron_masses": {"300 K": [0.54, 0.54, 0.54, 0.64], "600 K": [0.62, 0.62, 0.63, 0.72], "900 K": [0.72, 0.72, 0.73, 0.83]}, "seebeck_mass_in_electron_masses": {"300 K": [3.2, 3.2, 3.1, 2.2], "600 K": [2.5, 2.5, 2.5, 2.0], "900 K": [2.2, 2.2, 2.1, 1.9]}, "highest_power_factor_over_relaxation_time_1e10_W_per_m_K2_s": {"300 K": 37, "600 K": 60, "900 K": 73}, "doping_at_that_power_factor_per_cm3": {"300 K": 2e+20, "600 K": 4e+20, "900 K": 6e+20}, "seebeck_coefficient_at_that_power_factor_microvolt_per_K": {"300 K": 173, "600 K": 180, "900 K": 184}, "gap_of_these_bands_eV": 2.56}, "structure": {"origin_choice": 2, "cell": {"a": 8.894}, "sites": [["Cs", "8a", 0.125, 0.125, 0.125], ["Nb", "8b", 0.375, 0.375, 0.375], ["N", "16d", 0.5, 0.5, 0.5]], "relaxed_in": "r²SCAN", "starting_structure": "a calculated one from the Materials Project"}, "ground_state": {"method": "r²SCAN", "program": "dft", "energy_above_hull_meV_per_atom": 9, "magnetic_order": "none"}, "notes_on_the_results": {"notes": ["The bands are r²SCAN's, corrected by a fit to HSE06's own levels at 52 k-points. Near the edges the fit misses a point that is left out of it by about 1 meV, on average.", "The bands have a gap of 2.56 eV, against a gap of 2.00 eV in r²SCAN with spin–orbit coupling.", "Within 0.3 eV of their top, the valence bands have maxima at L (4 valleys) and at Γ (one valley, 0.02 eV lower). Valleys with a barrier of under 15 meV between them count as one.", "The remaining notes are on the crystal's structure and ground state.", "The crystal lies 9 meV per atom above another structure of this formula, one from the Materials Project in space group Pbca."]}, "run_times": {"this_property": ["r²SCAN+SOC single point with band energies, 3 runs (8 atoms, 4×4×4 k-mesh): from 13 s (bands at 4 k-points) to 19 s (bands at 16 k-points) on 4 vCPUs (Intel Xeon), summing to 46 s.", "r²SCAN+SOC single point with band energies, 2 runs (8 atoms, 4×4×4 k-mesh): 6 s (bands at 43 k-points) and 13 s (bands at 44 k-points) on 16 vCPUs.", "Gaussian-process model of a hybrid's correction to the bands, 3 runs: 1 to 2 s each on 4 vCPUs (AMD EPYC), summing to 4 s.", "HSE06+SOC single point with band energies, 2 runs (8 atoms, 3×3×3 k-mesh, light settings): 59 s (bands at 20 k-points) and 85 s (bands at 28 k-points) on 16 vCPUs (Intel Xeon).", "BoltzTraP2, band interpolation and Boltzmann transport (8 atoms, 8 bands, 85 irreducible k-points): 8 s on 4 vCPUs (AMD EPYC).", "BoltzTraP2, band interpolation and search for valleys (8 atoms, 8 bands, 85 irreducible k-points): 7 s on 4 vCPUs (AMD EPYC).", "Together these used 48 vCPU-minutes."]}}